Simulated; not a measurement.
{"formula": "Y2Ni4As3P", "space_group": "P-4m2", "property": "relaxed structure and formation energy", "method": {"name": "r²SCAN", "program": "dft", "known_error": "On compounds other than oxides and halides in our tests, it missed measured formation enthalpies by 0.06 eV per atom and volumes by 1.6% on average. Its competing phases and elements may have used any of our builds. Put on one zero, their energies agreed within 0.13 meV per atom in nine of ten, but about one magnetic run in fifty ended in another state."}, "notes": ["A learned potential took the relaxation's first steps, and DFT finished it. No distortion of lower symmetry was looked for, except any that an order of spins or orbitals brings, so the crystal may be unstable against one.", "The hull is built from a list of measured and predicted phases of these elements, in the same method. Most of those were relaxed by a learned potential and then loosely by DFT, which in a few left the potential's cell as it was.", "In our tests the cohesive energies of 22 transition metals missed by 0.4 eV per atom on average, and a compound carries its elements' errors in proportion.", "The states at the Fermi level are averaged over about 0.1 eV.", "A label such as Ni1 counts that element's sites, in the structure's order.", "Our list of phases has no other structure of this formula, so none was compared."], "values": {"formation_energy_eV_per_atom": -0.892, "energy_above_hull_meV_per_atom": 77, "cohesive_energy_eV_per_atom": 4.78, "band_gap_eV": 0.0, "states_at_fermi_level_per_eV_per_atom": 0.32, "unenhanced_sommerfeld_coefficient_mJ_per_K2_per_mol_of_atoms": 0.76, "density_g_per_cm3": 7.17, "volume_Å3_per_atom": 15.48, "magnetic_order": "none", "dimensions_of_bonding": 3, "is_polar": false, "nearest_neighbours_Å": {"Ni–As": 2.3, "Ni–P": 2.3, "Y–As": 3.06}, "neighbours": {"Y": "6 As (2 at 3.06 and 4 at 3.11 Å), 2 P at 3.06 Å and 9 Ni (4 at 3.11, 4 at 3.15 and 1 at 3.31 Å) [1 more As at 3.55 Å]", "Ni1 and Ni2": "4 As at 2.38 Å, 4 Ni at 2.90 Å and 4 Y at 3.11 Å [NiAs₄ tetrahedron, angles 105 to 119°]", "Ni3": "3 As (2 at 2.30 and 1 at 2.35 Å), 2 P at 2.30 Å and 5 Y (4 at 3.15 and 1 at 3.31 Å) [distorted NiAs₃P₂ square pyramid]", "As1": "4 Ni at 2.30 Å and 4 Y at 3.06 Å", "As2": "5 Ni (1 at 2.35 and 4 at 2.38 Å) and 4 Y at 3.11 Å", "P": "4 Ni at 2.30 Å and 4 Y at 3.06 Å"}, "lowest_mixture_of_other_formulas": [{"formula": "YAs", "space_group": "Fm-3m", "share_of_atoms": 0.4, "formation_energy_eV_per_atom": -1.816, "structure_is_from": "the Materials Project"}, {"formula": "Ni11As8", "space_group": "P4_12_12", "share_of_atoms": 0.237, "formation_energy_eV_per_atom": -0.309, "structure_is_from": "the Materials Project"}, {"formula": "Ni12P5", "space_group": "I4/m", "share_of_atoms": 0.212, "formation_energy_eV_per_atom": -0.485, "structure_is_from": "the Materials Project"}, {"formula": "Ni3P", "space_group": "I-4", "share_of_atoms": 0.15, "formation_energy_eV_per_atom": -0.438, "structure_is_from": "the Materials Project"}], "energy_above_that_mixture_meV_per_atom": 77}, "structure": {"cell": {"a": 4.1, "c": 9.21}, "sites": [["Y", "2g", 0, 0.5, 0.2534], ["Ni", "1a", 0, 0, 0], ["Ni", "1b", 0.5, 0.5, 0], ["Ni", "2g", 0, 0.5, 0.613], ["As", "1c", 0.5, 0.5, 0.5], ["As", "2g", 0, 0.5, 0.8676], ["P", "1d", 0, 0, 0.5]], "relaxed_in": "r²SCAN", "before_relaxation": {"source": "a calculated one from the Alexandria database", "space_group": "P-4m2", "cell": {"a": 4.118, "c": 9.329}, "sites": [["Y", "2g", 0, 0.5, 0.2535], ["Ni", "1a", 0, 0, 0], ["Ni", "1b", 0.5, 0.5, 0], ["Ni", "2g", 0, 0.5, 0.6145], ["As", "1c", 0.5, 0.5, 0.5], ["As", "2g", 0, 0.5, 0.8672], ["P", "1d", 0, 0, 0.5]]}}, "notes_on_the_results": {"notes": ["Through its 6 As and 2 P, Y shares faces with 4 Y and 5 Ni, edges with 4 Y and 4 Ni, and corners with 4 Y and 12 Ni. Through their 4 As, Ni1 and Ni2 each share edges with 4 Y and 4 Ni, and corners with 8 Y and 8 Ni (Ni–As–Ni 119 to 121°). Through its 3 As and 2 P, Ni3 shares faces with 5 Y, edges with 4 Ni, and corners with 4 Y and 8 Ni (Ni–As/P–Ni 121 to 126°).", "The formation energy is relative to hcp Y (ferromagnetic in r²SCAN, unlike the real metal; the moments lower that metal by about 40 meV per Y atom), ferromagnetic fcc Ni, black As (not its usual form) and black P (measured enthalpies usually start from red P or else from white P, which lies higher).", "No lower state came from starting with parallel or opposed spins."]}, "run_times": {"relaxation_and_ground_state": ["The learned potential PET-OMat, first guess at the structure, which DFT may not use (10 atoms): 8 s on 4 vCPUs (AMD EPYC).", "r²SCAN single point, 10 runs: from 10 s (10 atoms, 216 k-points, light settings) to 44 s (20 atoms, 98 k-points, spin-polarised, light settings) on 4 vCPUs (AMD EPYC), summing to 3.2 min.", "r²SCAN single point, 2 runs (20 atoms, spin-polarised, light settings): 25 s (108 k-points) and 27 s (128 k-points) on 16 vCPUs (AMD EPYC).", "r²SCAN relaxation (10 atoms, 256 k-points, 5 steps): 24 s on 4 vCPUs (AMD EPYC).", "r²SCAN relaxation (10 atoms, 576 k-points, 4 steps): 16 s on 16 vCPUs (AMD EPYC).", "r²SCAN single point with band energies (10 atoms, 294 k-points, bands at 148 k-points): 13 s on 16 vCPUs (AMD EPYC).", "Together these used 37 vCPU-minutes."]}}